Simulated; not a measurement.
{"formula": "AgFeCr4Se8", "space_group": "F-43m", "property": "orbital make-up of the electronic states", "method": {"name": "r²SCAN, with Löwdin's projections of the states", "program": "our DFT code", "known_error": "In our tests on 61 crystals, our DFT code and VASP agreed within 0.05 eV on a centre and 1 point on a share nine times in ten, but another choice of orbitals often changes a share by 10 to 60% of itself, and typically moves a centre by 0.1 eV, or by 0.3 for an early metal's d and 0.7 for a metal's p."}, "notes": ["Our DFT code projects the states on free atoms' orbitals, made orthogonal by Löwdin's method, and our own script averages over energy, so counts and shares are approximate.", "A shell's centre is the mean energy of the middle 80% of its filled states, over all its element's atoms, and its marks are the means around their 10% and 90% points. Its count includes its share of the bonds, so a formally empty shell has one too.", "Energies are from the valence-band top, and states are counted down to −12 eV, or −17 for Cr 3d and Se 4p. A shell may have gaps between its marks, so its centre is a mean and needn't be a level. Weight in a distant band can pull a mark far out, and the centre too.", "The shares of the highest filled and the lowest empty state are means over any states that are degenerate with them. Those within 0.3 eV can differ, since a flatter band nearby can outweigh that state.", "The rest of the states lies in shells that aren't named, such as most elements' outer s, or in no orbital, as between the atoms. Most metals' empty p shells aren't projected on, so their neighbours' counts and shares take in part of that weight.", "These states are calculated without spin–orbit coupling, which would split Se 4p.", "The remaining notes are on the crystal's structure and ground state.", "r²SCAN's large moments can open a gap in a chalcogenide or pnictide of Fe, Co or Ni that is really a metal, as FeSe is, though a real gap may also be over twice as wide.", "r²SCAN can choose the wrong magnetic order, or give one to a crystal that really has none."], "values": {"filled_shells": {"Ag 4d": {"electrons_per_atom": 9.8, "centre_eV": -3.91, "lower_mark_eV": -5.1, "upper_mark_eV": -1.9}, "Fe 3d": {"electrons_per_atom": 6.2, "centre_eV": -4.36, "lower_mark_eV": -5.4, "upper_mark_eV": -1.4}, "Cr 3d": {"electrons_per_atom": 4.7, "centre_eV": -2.29, "lower_mark_eV": -4.8, "upper_mark_eV": -1.1}, "Se 4p": {"electrons_per_atom": 4.7, "centre_eV": -3.14, "lower_mark_eV": -5.2, "upper_mark_eV": -1.1}}, "shares_within_0.3_eV_of_the_valence_band_top_percent": {"Se 4p": 83, "Ag 4d": 7, "Cr 3d": 5, "Fe 3d": 2, "the rest": 2}, "shares_within_0.3_eV_of_the_conduction_band_bottom_percent": {"Fe 3d": 67, "Cr 3d": 14, "Se 4p": 14, "the rest": 6}, "shares_of_the_highest_filled_state_percent": {"Se 4p": 88, "Ag 4d": 7, "Fe 3d": 3, "Cr 3d": 1, "the rest": 2}, "shares_of_the_lowest_empty_state_percent": {"Fe 3d": 85, "Cr 3d": 8, "Se 4p": 4, "the rest": 2}, "other_spins_edge_below_the_valence_band_top_eV": 0.45, "other_spins_edge_above_the_conduction_band_bottom_eV": 0.96, "top_and_bottom_have_opposite_spins": true}, "structure": {"cell": {"a": 10.6}, "sites": [["Ag", "4a", 0, 0, 0], ["Fe", "4c", 0.25, 0.25, 0.25], ["Cr", "16e", 0.6268, 0.6268, 0.6268], ["Se", "16e", 0.3826, 0.3826, 0.3826], ["Se", "16e", 0.8614, 0.8614, 0.8614]], "relaxed_in": "r²SCAN", "starting_structure": "a calculated one, made by putting other elements into a structure from the Materials Project or the Crystallography Open Database and relaxing it with the learned potential PET-OMat"}, "ground_state": {"method": "r²SCAN", "program": "our DFT code", "energy_above_hull_meV_per_atom": 0, "magnetic_order": "ferrimagnetic"}, "run_times": {"this_property": ["Our DFT code, r²SCAN single point with density of states (14 atoms, 5×5×5 k-mesh, 9×9×9 k-mesh for the density of states, spin-polarised): 45 s on 16 vCPUs (AMD EPYC)."]}}